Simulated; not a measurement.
{"formula": "EuU4N5", "space_group": "R-3m", "property": "relaxed structure and formation energy", "method": {"name": "r²SCAN", "program": "dft", "known_error": "On compounds of Pa to Cm in our tests, with or without rVV10, it missed over 50 measured formation enthalpies by 0.07 to 0.08 eV per atom and 147 volumes by 2.2% on average. Its competing phases and elements may have used any of our builds. Put on one zero, their energies agreed within 0.13 meV per atom in nine of ten, but about one magnetic run in fifty ended in another state."}, "notes": ["A learned potential took the relaxation's first steps, and DFT finished it. No distortion of lower symmetry was looked for, except any that an order of spins or orbitals brings, so the crystal may be unstable against one.", "The values with spin–orbit coupling rest on a further run, with no atom moved and the spins started along c. All the others leave it out. With Pa to Cm we haven't tested the coupling's effect on the formation energy against measurement, and it can differ much between functionals and between programs.", "The hull is built from a list of measured and predicted phases of these elements, in the same method. Most of those were relaxed by a learned potential and then loosely by DFT, which in a few left the potential's cell as it was.", "In our tests the cohesive energies of Th to Cm missed by up to 1 eV per atom.", "The states at the Fermi level are averaged over about 0.1 eV.", "A label such as U1 counts that element's sites, in the structure's order.", "Our list of phases has no other structure of this formula, so none was compared.", "r²SCAN puts Eu's filled 4f levels too high, which narrows the gap of a compound of divalent Eu or closes it, and its volume can be 5% too small.", "A partly filled 5f shell has several states in r²SCAN, and a calculation can end in one that is up to 0.1 eV per atom above the lowest, with another gap and another ranking of the magnetic orders. In our tests, r²SCAN's volumes for metals with moments on uranium ran from 4% too small to 7% too large. In our tests against measurement, r²SCAN bound U₂N₃ too strongly, by 0.12 to 0.15 eV per atom, though it had UN's formation energy right.", "The moments on uranium are the spins alone, without the orbital moment, which opposes the spin and is usually as large or larger. The real moments on uranium, and their order, may be quite different, and in many such metals they vanish.", "Uranium has no stable isotope, so this crystal is radioactive.", "DFT can miss strong correlation in the 5f bands of uranium, so the real states at the Fermi level may be quite different.", "r²SCAN can give a metal moments that are too large, or that the real one lacks, and can choose the wrong order."], "values": {"formation_energy_eV_per_atom": -1.499, "energy_above_hull_meV_per_atom": 21, "cohesive_energy_eV_per_atom": 6.3, "band_gap_eV": 0.0, "states_at_fermi_level_per_eV_per_atom": 0.73, "unenhanced_sommerfeld_coefficient_mJ_per_K2_per_mol_of_atoms": 1.72, "density_g_per_cm3": 12.9, "volume_Å3_per_atom": 15.11, "magnetic_order": "antiferromagnetic", "kind_of_order_is_decided_in_this_method": true, "net_moment_μB_per_formula_unit": 0.0, "formation_energy_with_spin_orbit_eV_per_atom": -1.54, "band_gap_with_spin_orbit_eV": 0.0, "states_at_fermi_level_with_spin_orbit_per_eV_per_atom": 0.86, "dimensions_of_bonding": 3, "is_polar": false, "nearest_neighbours_Å": {"U–N": 2.38, "Eu–N": 2.61}, "neighbours": {"Eu": "6 N at 2.61 Å, 6 Eu at 3.45 Å and 6 U at 3.59 Å [EuN₆ octahedron, angles 83 to 97°]", "U1": "6 N at 2.47 Å and 12 U (6 at 3.45, 3 at 3.51 and 3 at 3.52 Å) [UN₆ octahedron]", "U2": "6 N (3 at 2.38 and 3 at 2.45 Å), 9 U (6 at 3.45 and 3 at 3.51 Å) and 3 Eu at 3.59 Å [UN₆ octahedron]", "N1": "6 U at 2.47 Å", "N2": "6 U (3 at 2.45 and 3 at 2.47 Å)", "N3": "3 U at 2.38 Å and 3 Eu at 2.61 Å"}, "lowest_mixture_of_other_formulas": [{"formula": "UN", "space_group": "R-3m", "share_of_atoms": 0.7, "formation_energy_eV_per_atom": -1.516, "structure_is_from": "the Materials Project"}, {"formula": "Eu2UN3", "space_group": "Fddd", "share_of_atoms": 0.3, "formation_energy_eV_per_atom": -1.529, "structure_is_by_analogy": true}], "energy_above_that_mixture_meV_per_atom": 21}, "structure": {"cell": {"a": 3.451, "c": 43.966}, "sites": [["Eu", "3a", 0, 0, 0], ["U", "6c", 0, 0, 0.1997], ["U", "6c", 0, 0, 0.4012], ["N", "3b", 0, 0, 0.5], ["N", "6c", 0, 0, 0.1003], ["N", "6c", 0, 0, 0.295]], "relaxed_in": "r²SCAN", "before_relaxation": {"source": "a calculated one, made by putting other elements into a structure from the Materials Project or the Crystallography Open Database and relaxing it with the learned potential PET-OMat", "space_group": "R-3m", "cell": {"a": 3.46, "c": 42.652}, "sites": [["Eu", "3a", 0, 0, 0], ["U", "6c", 0, 0, 0.1992], ["U", "6c", 0, 0, 0.4023], ["N", "3b", 0, 0, 0.5], ["N", "6c", 0, 0, 0.1012], ["N", "6c", 0, 0, 0.2937]]}}, "notes_on_the_results": {"notes": ["Through its 6 N, Eu shares edges with 6 Eu and 6 U, and corners with 6 U. Through its 6 N, U1 shares edges with 12 U, and corners with 6 U (U–N–U 179 to 180°). Through its 6 N, U2 shares edges with 3 Eu and 9 U, and corners with 3 Eu and 3 U (U–N–U 179°).", "The formation energy is relative to distorted bcc Eu (antiferromagnetic in r²SCAN), α-U and N₂ molecules.", "The relaxed crystal is itself among the listed phases, one built by analogy with a form of CeU₄N₅."]}, "run_times": {"relaxation_and_ground_state": ["r²SCAN single point, 14 runs (10 atoms, spin-polarised): from 15 s (100 k-points) to 35 s (361 k-points, light settings) on 4 vCPUs (Intel Xeon), summing to 6.0 min.", "r²SCAN single point, 16 runs (spin-polarised): from 8 s (10 atoms, 784 k-points) to 3.9 min (40 atoms, 400 k-points, light settings) on 16 vCPUs, summing to 10 min.", "r²SCAN relaxation, 4 runs (spin-polarised): from 4.1 min (10 atoms, 242 k-points, 9 steps) to 14 min (20 atoms, 144 k-points, 8 steps) on 16 vCPUs (Intel Xeon), summing to 28 min.", "r²SCAN single point, 2 runs (20 atoms, 200 k-points, spin-polarised, light settings): 3.6 to 6.9 min each on 16 vCPUs (Intel Xeon).", "r²SCAN single point with band energies (20 atoms, 392 k-points, bands at 86 k-points, spin-polarised): 20 s on 16 vCPUs (AMD EPYC).", "r²SCAN single point with density of states (20 atoms, 100 k-points, 800-point k-mesh for the density of states, spin-polarised): 28 s on 16 vCPUs (Intel Xeon).", "r²SCAN+SOC single point with density of states (20 atoms, 100 k-points, 800-point k-mesh for the density of states): 51 s on 16 vCPUs (AMD EPYC).", "Together these used 14 vCPU-hours."]}}